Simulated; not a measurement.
{"formula": "Hf3NbO", "space_group": "Pm-3m", "property": "vacancy", "of": {"defect": "Hf vacancy", "charge": 0}, "method": {"name": "r²SCAN supercell, relaxed in a fixed cell", "program": "dft", "known_error": "In 25 pure metals the vacancy's energy was 0.3 eV from the measured one on average and up to 1.1 eV off; no alloy or metallic compound was checked, and of magnetic compounds only two oxides, whose O vacancies were 0.3 and 0.9 eV too high."}, "notes": ["It is in a supercell of 50 atoms that repeats every 9.9 Å.", "In the compound the chemical potential of Hf is at most its element's, and wherever it is lower, the vacancy costs less by as much.", "The values leave out spin–orbit coupling."], "structure": {"cell": {"a": 4.442}, "sites": [["Hf", "3c", 0, 0.5, 0.5], ["Nb", "1a", 0, 0, 0], ["O", "1b", 0.5, 0.5, 0.5]], "relaxed_in": "r²SCAN", "starting_structure": "a calculated one from the Alexandria database"}, "values": {"formation_energy_with_its_atom_put_in_its_element_eV": 1.93, "the_same_with_no_atom_moved_eV": 2.52, "element_as": "hcp Hf (space group P6_3/mmc)", "change_of_net_moment_muB": 0.0}, "ground_state": {"method": "r²SCAN", "program": "dft", "energy_above_hull_meV_per_atom": 87, "magnetic_order": "none"}, "notes_on_the_results": {"notes": ["Relaxing moves the nearest atoms: 2 O by 0.04 Å inwards.", "A learned potential (PET-OMat) gave DFT its first guess, and found no other low minimum by pushing the atoms around this vacancy."]}, "run_times": {"this_property": ["The learned potential PET-OMat, relaxations of a supercell with a vacancy (49 atoms, 1 defect position): 33 s on 16 vCPUs (AMD EPYC).", "r²SCAN relaxation in a fixed cell (49 atoms, 3×3×3 k-mesh, 5 steps): 6 s on one H100 GPU.", "r²SCAN relaxation in a fixed cell (50 atoms, 3×3×3 k-mesh, 5 steps): 87 s on 16 vCPUs (AMD EPYC).", "r²SCAN single point, 2 runs (49 atoms): 1.7 min (3×3×3 k-mesh, spin-polarised) and 5.4 min (180 k-points) on 16 vCPUs (AMD EPYC).", "r²SCAN single point, 4 runs: from 18 s (5 atoms, 270 k-points) to 7.0 min (49 atoms, 3×3×3 k-mesh, spin-polarised) on 4 vCPUs (Intel Xeon), summing to 11 min.", "Together these used 3.1 vCPU-hours and 6 s of an H100.", "Its runs, timed or not, include those on the perfect crystal, but not any shared ones behind its element's energy."]}}